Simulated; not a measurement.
{"formula": "Mg4AgZn3", "space_group": "R-3m", "property": "relaxed structure and formation energy", "method": {"name": "r²SCAN", "program": "dft", "known_error": "On alloys and other crystals with few anions or none in our tests, it missed measured formation enthalpies by 0.05 eV per atom and volumes by 1.5% on average. Its competing phases and elements may have used any of our builds. Put on one zero, their energies agreed within 0.13 meV per atom in nine of ten, but about one magnetic run in fifty ended in another state."}, "notes": ["A learned potential took the relaxation's first steps, and DFT finished it. No distortion of lower symmetry was looked for, except any that an order of spins or orbitals brings, so the crystal may be unstable against one.", "The hull is built from a list of measured and predicted phases of these elements, in the same method. Most of those were relaxed by a learned potential and then loosely by DFT, which in a few left the potential's cell as it was.", "In our tests the cohesive energies of 22 transition metals missed by 0.4 eV per atom on average, and a compound carries its elements' errors in proportion.", "The states at the Fermi level are averaged over about 0.1 eV.", "A label such as Mg1 counts that element's sites, in the structure's order.", "The formation energy is relative to hcp Mg, fcc Ag and hcp Zn.", "Our list of phases has no other structure of this formula, so none was compared."], "structure": {"cell": {"a": 4.631, "c": 22.612}, "sites": [["Mg", "6c", 0, 0, 0.1254], ["Mg", "6c", 0, 0, 0.3754], ["Ag", "3a", 0, 0, 0], ["Zn", "3b", 0, 0, 0.5], ["Zn", "6c", 0, 0, 0.25]], "relaxed_in": "r²SCAN", "before_relaxation": {"source": "a calculated one from the Alexandria database", "space_group": "R-3m", "cell": {"a": 4.693, "c": 22.751}, "sites": [["Mg", "6c", 0, 0, 0.1257], ["Mg", "6c", 0, 0, 0.3756], ["Ag", "3a", 0, 0, 0], ["Zn", "3b", 0, 0, 0.5], ["Zn", "6c", 0, 0, 0.2492]]}}, "values": {"formation_energy_eV_per_atom": -0.103, "energy_above_hull_meV_per_atom": 52, "cohesive_energy_eV_per_atom": 1.87, "band_gap_eV": 0.0, "states_at_fermi_level_per_eV_per_atom": 0.29, "unenhanced_sommerfeld_coefficient_mJ_per_K2_per_mol_of_atoms": 0.69, "density_g_per_cm3": 4.76, "volume_Å3_per_atom": 17.5, "magnetic_order": "none", "dimensions_of_bonding": 3, "is_polar": false, "nearest_neighbours_Å": {"Mg–Zn": 2.82, "Mg–Ag": 2.84}, "neighbours": {"Mg1": "7 Zn (1 at 2.82, 3 at 2.83 and 3 at 2.84 Å), 1 Ag at 2.84 Å and 6 Mg (3 at 3.26 and 3 at 3.27 Å)", "Mg2": "5 Zn (1 at 2.82, 3 at 2.83 and 1 at 2.84 Å), 3 Ag at 2.84 Å and 6 Mg (3 at 3.27 and 3 at 3.28 Å)", "Ag": "8 Mg at 2.84 Å and 6 Zn at 3.27 Å", "Zn1": "8 Mg (2 at 2.82 and 6 at 2.83 Å) and 6 Zn at 3.27 Å", "Zn2": "8 Mg (1 at 2.82, 3 at 2.83 and 4 at 2.84 Å), 3 Ag at 3.27 Å and 3 Zn at 3.27 Å"}, "lowest_mixture_of_other_formulas": [{"formula": "MgZn2", "space_group": "P6_3/mmc", "share_of_atoms": 0.562, "formation_energy_eV_per_atom": -0.165, "structure_is_from": "the Materials Project"}, {"formula": "Mg2Ag", "space_group": "Fd-3m", "share_of_atoms": 0.266, "formation_energy_eV_per_atom": -0.16, "structure_is_from": "Alexandria"}, {"formula": "Mg26Ag7", "space_group": "Fm-3", "share_of_atoms": 0.172, "formation_energy_eV_per_atom": -0.117, "structure_is_from": "the Materials Project"}], "energy_above_that_mixture_meV_per_atom": 52}, "notes_on_the_results": {"notes": ["No lower state came from starting with parallel spins."]}, "run_times": {"relaxation_and_ground_state": ["The learned potential PET-MAD, first guess at the structure, which DFT may not use (8 atoms): 14 s on 4 vCPUs (AMD EPYC).", "r²SCAN single point, 5 runs (8 atoms): from 7 s (256 k-points, light settings) to 14 s (784 k-points) on 4 vCPUs (AMD EPYC), summing to 53 s.", "r²SCAN relaxation (8 atoms, 256 k-points, 4 steps): 10 s on 4 vCPUs (AMD EPYC).", "r²SCAN single point with band energies (8 atoms, 392 k-points, bands at 154 k-points): 18 s on 4 vCPUs (AMD EPYC).", "Together these used 6.3 vCPU-minutes."]}}